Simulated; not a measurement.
{"formula": "Mg6Ni5Rh", "space_group": "Cmmm", "property": "plasma frequency and Fermi velocity", "method": {"name": "r²SCAN", "program": "The DFT code and BoltzTraP2 26.3.1", "known_error": "In our tests on 28 metals, its plasma frequencies missed the measured ones by 13% in the median and were mostly too high, most of all in the magnets Fe and FeSn, at 1.7 and 2.6 times the measured."}, "notes": ["BoltzTraP2 interpolated the bands from 3702 irreducible k-points. The sums over the Fermi surface are at 300 K, without spin–orbit coupling. The plasma frequency is Drude's, unscreened. All electrons are taken to have one mean free path λ, which isn't calculated. Correlations that make electrons heavier are left out.", "These are the figures of the magnetic order that is given, and can change much with that order."], "caution": "The crystal's structure or ground state is in some doubt; see the notes after the results.", "structure": {"cell": {"a": 4.278, "b": 12.834, "c": 6.051}, "sites": [["Mg", "4k", 0, 0, 0.2483], ["Mg", "8n", 0, 0.3327, 0.2496], ["Ni", "2b", 0.5, 0, 0], ["Ni", "4i", 0, 0.1673, 0], ["Ni", "4j", 0, 0.1676, 0.5], ["Rh", "2c", 0.5, 0, 0.5]], "relaxed_in": "r²SCAN", "starting_structure": "a calculated one from the Alexandria database"}, "values": {"plasma_frequency_eV": 4.6, "rms_fermi_velocity_1e5_m_per_s": 5.9, "resistivity_times_mean_free_path_1e-16_ohm_m2": 15.9, "lowest_plasma_frequency_eV": 4.24, "highest_plasma_frequency_eV": 4.78, "resistivity_times_mean_free_path_along_best_axis_1e-16_ohm_m2": 15.2, "resistivity_times_mean_free_path_along_worst_axis_1e-16_ohm_m2": 17.0, "spin_polarisation_of_current_percent": 4}, "ground_state": {"method": "r²SCAN", "program": "dft", "energy_above_hull_meV_per_atom": 53, "magnetic_order": "ferromagnetic", "kind_of_order_is_decided_in_this_method": false}, "notes_on_the_results": {"notes": ["The plasma frequency is 4.78 eV along a, 4.76 along b and 4.24 along c, with a root mean square of 4.60.", "The resistivity times λ is 15.2 × 10⁻¹⁶ Ω m² along a, 15.5 along b and 17.0 along c, with a harmonic mean of 15.9.", "The mean plasma frequency is 3.32 eV for the majority spin and 3.19 eV for the minority spin, which add in squares. In these sums the two spins have 0.21 and 0.11 states per eV and atom, with root-mean-square velocities of 5.26 and 6.94 × 10⁵ m/s. With one relaxation time, the current's spin polarisation is 4%, in favour of the majority spin.", "The remaining notes are on the crystal's structure and ground state.", "The magnetic order is undecided, since the lowest states are too close to rank with confidence. DFT often gives a metal weak moments that the real one lacks, so this one's may not be real."]}, "run_times": {"this_property": ["r²SCAN single point with band energies, 18 runs (12 atoms, 540 k-points, spin-polarised): from 18 s (bands at 88 k-points) to 54 s (bands at 516 k-points) on 16 vCPUs (AMD EPYC), summing to 11 min.", "BoltzTraP2, band interpolation and Boltzmann transport, 4 runs (12 atoms): from 16 s (18 bands, 216 irreducible k-points) to 30 s (18 bands, 1,368 irreducible k-points) on 4 vCPUs (AMD EPYC), summing to 90 s.", "BoltzTraP2, band interpolation and Boltzmann transport (12 atoms, 18 bands, 3,702 irreducible k-points): 58 s on 32 vCPUs (Intel Xeon).", "Together these used 3.6 vCPU-hours."]}}